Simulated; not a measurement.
{"formula": "SrMn2(PO4)2", "space_group": "R-3", "property": "magnetocrystalline anisotropy and orbital moments", "method": {"name": "r²SCAN with spin–orbit coupling, by second variation with a local stand-in for r²SCAN's exchange–correlation kernel in the spins' response", "program": "dft", "known_error": "On insulators with first-row d³ or high-spin d⁵ ions in our tests, it missed the measured anisotropy by up to 0.35 meV per magnetic atom."}, "notes": ["Spin–orbit coupling is added to the collinear state by second variation. In r²SCAN the spin moments within atomic spheres are Mn ±4.16 μB. This calculation leaves out the U, so its moments and gap differ from the ground state's. Without spin–orbit coupling, and on a rough k-mesh, the gap is about 3.8 eV.", "The finest k-mesh has 648 points, with 92 empty bands and a smearing of 0.05 eV.", "The anisotropy is for 0 K, and includes the dipolar energy.", "The remaining notes are on the crystal's structure and ground state.", "In our tests on oxides of divalent Mn or Ni, the gap in r²SCAN with a U was mostly too narrow, by up to 1.8 eV.", "r²SCAN+U can choose the wrong magnetic order, or give one to a crystal that really has none."], "caution": "Some of these results are doubtful; see the notes after them.", "structure": {"cell": {"a": 4.964, "c": 21.474}, "sites": [["Sr", "3a", 0, 0, 0], ["Mn", "6c", 0, 0, 0.1782], ["P", "6c", 0, 0, 0.4164], ["O", "6c", 0, 0, 0.3463], ["O", "18f", 0.0233, 0.3884, 0.2255]], "relaxed_in": "r²SCAN+U (U = 1.7 eV on Mn)", "starting_structure": "a calculated one from the Open Quantum Materials Database"}, "values": {"anisotropy_constant_MJ_per_m3": 0.18, "anisotropy_energy_meV_per_magnetic_atom": 0.087, "easy_axis": "c", "direction_is_clear_of_the_known_error": false}, "ground_state": {"method": "r²SCAN+U", "program": "dft", "energy_above_hull_meV_per_atom": 36, "magnetic_order": "antiferromagnetic"}, "notes_on_the_results": {"notes": ["In the calculated order, spins are opposed in all of the Mn–Mn pairs at 2.91 Å. The real crystal's pattern can be another.", "The easy axis comes out as c. Spins at right angles to it, along a, cost 0.087 meV per magnetic atom more, so K = 0.183 MJ/m³. In our tests on insulators semilocal functionals have missed by as much as this K, so which direction is easiest is in some doubt.", "In meV per magnetic atom, the energy along a less that along c is made of +0.016 from spin–orbit coupling in second variation and +0.071 from the dipolar fields of every atom's moment, an anion's too (without a sample's shape). Half the change in each element's spin–orbit energy is Sr +0.000, Mn +0.022, P −0.002, O −0.004. That splits what two elements cause together equally between them, and would add up to the first part if second order were exact.", "Orbital moments within atomic spheres are all under 0.002 μB.", "The remaining notes are on the crystal's structure and ground state.", "The crystal lies 36 meV per atom above another structure of this formula, one from the Materials Project in space group P-1."]}, "run_times": {"this_property": ["r²SCAN single point with force-theorem magnetic anisotropy (13 atoms, 81 k-points, spin-polarised): 45 s on 4 vCPUs (AMD EPYC).", "r²SCAN single point with force-theorem magnetic anisotropy (13 atoms, 81 k-points, 648-point k-mesh for the non-self-consistent bands, spin-polarised): 69 s on 16 vCPUs (AMD EPYC).", "pymatgen, Ewald sums of magnetic dipoles: 1 s on 4 vCPUs (AMD EPYC).", "Together these used 21 vCPU-minutes."]}}